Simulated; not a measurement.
{"material": "amorphous SiO₂/largely crystalline HfO₂ with an oxide layer of Ti", "family": "dipole layers between amorphous silica and largely crystalline hafnia", "design": {"dopant": "Ti", "codopant": null, "share": 50}, "added_cations_1e14_per_cm2": {"Ti": 7.26}, "method": "Learned potentials made this structure. NEP89 quenched the two films, and PET-MAD relaxed them, and then, with every mass set to 25 u, melted the middle of the stack at 5000 K, held it at 3200 K for 4.5 ps, cooled it to 1400 K in 9 ps and then to 100 K, and relaxed it. r²SCAN at 500 eV (PAW, Γ point, dipole correction) then relaxed it for up to 12 steps, towards 0.12 eV/Å. Atoms tagged 0 stayed where the potentials put them, and those tagged 2 moved as one body. The undoped stacks' and crystalline oxides' values were calculated beforehand in the DFT code, with the same PAW files. A threshold shift is the vacuum step of a blank, which is the same stack with a layer of HfO₂, less this stack's.", "check_against_measurements": "This method missed its check: for six elements, differences between mean shifts were 0.32 V off, where 0.25 was allowed and predicting no change gives 0.44. That supports a large change's direction, and not its size. The other quantities are unchecked. Measured with Ti alone, in other stacks: about +0.25 V for 1 nm of its oxide (Maeng et al., Applied Physics Letters 96, 082905, 2010).", "limits": "There is no silicon channel, gate metal or fixed charge, and the layer was put at the interface by hand. The potentials have no explicit long-range electrostatics. PET-MAD's energies favour large dipoles more than r²SCAN's do, so it probably exaggerates differences between layers. The slab's free faces can set its gap. The melt's height is fixed by an assumed volume for each oxide, which the added thickness mostly repeats.", "note": "This is one small glass. Its step scatters from glass to glass by 0.6 to 1.2 V, depending on the layer, so only the mean of many is a prediction. A state's shares are as the DFT code divides it among the atoms, and another division would give other shares.", "zero_of_the_shifts": "The blank only adds HfO₂ to HfO₂, which should shift nothing, yet its vacuum step lies 0.26 ± 0.05 V from that of the stack with no layer, for an unknown cause. So the zero of these shifts is unsure by about that much, and those from the blank were mostly more negative than the measured ones. This layer's mean shift is negative from the blank and positive from the stack with no layer, so the calculation doesn't show which way it moves a threshold.", "threshold_shift_of_all_cells_V": {"mean": -0.029, "standard_error": 0.062, "cells": 127, "mean_from_the_stack_with_no_layer": 0.234}, "r2SCAN": {"vacuum_step_hafnia_less_silica_eV": -1.42, "slab_gap_eV": 3.147, "highest_filled_state_shares": {"O": 0.94, "Si": 0.0, "Hf": 0.02, "Ti": 0.03}, "lowest_empty_state_shares": {"O": 0.21, "Si": 0.0, "Hf": 0.03, "Ti": 0.75}, "threshold_shift_V": 0.275, "largest_force_left_eV_per_angstrom": 0.067, "dopants": {"Ti": {"effective_coordination_number": 4.32, "oxygen_bond_angstrom": 1.863, "share_of_its_oxygens_on_Si": 0.35, "share_of_its_oxygens_on_Hf": 0.61}}, "Si_O_Si_bridges": 41, "oxygens_on_one_Si": 13, "O_O_bonds": 0}, "structure_from_the_learned_potentials": {"cell_angstrom": [10.5, 10.5, 29.0], "elements": "O O O O O O O O O Si O O Si Si O Si Si Si O O O O O O O Si O O O O O Si O O O O O O O O O O Si Si Si O Si O O O Si O O O Si Si O O Si Si Si O Si O Si Si O O Si O Si Si O Hf O O Hf Hf Hf O O Hf Hf O O O O Hf O O O O Hf Hf Hf Hf Hf O O O O Hf Hf O O O Hf O Hf O O O Hf Hf O O Hf O O Hf O Hf O O O Hf Hf O O O O O O Hf O O O O O O O O O O O Ti Ti O O O O Ti Ti Ti O Ti O O O O O Ti O Ti O O O O", "tags": "011011101101010001010010001001110010000111001101111111010001000001001111211122121221111211221111112221122222122211212222221212211111221222121111111111111111111111111111", "positions_angstrom": [[2.528, 2.356, 7.802], [2.859, 8.125, 10.962], [10.351, 0.579, 10.322], [9.384, 2.866, 5.529], [0.908, 3.722, 14.302], [8.82, 2.571, 11.987], [9.868, 9.316, 13.148], [5.701, 1.542, 8.187], [6.668, 1.07, 12.665], [1.658, 7.592, 9.998], [9.777, 0.232, 5.799], [1.069, 6.253, 10.69], [1.121, 2.605, 8.576], [1.128, 1.17, 11.098], [4.651, 5.591, 5.259], [5.046, 5.304, 8.413], [5.757, 1.38, 6.574], [9.776, 9.682, 9.82], [10.267, 6.33, 7.614], [8.259, 3.669, 14.294], [6.161, 8.542, 7.917], [0.676, 4.146, 8.419], [2.27, 9.077, 13.816], [8.3, 8.687, 6.247], [2.06, 7.514, 8.4], [2.782, 2.344, 6.183], [2.46, 0.223, 10.956], [6.246, 7.569, 5.474], [6.214, 5.723, 7.382], [8.545, 9.282, 10.771], [0.451, 8.624, 10.073], [10.035, 5.868, 11.188], [2.756, 3.814, 5.495], [6.211, 10.37, 6.1], [7.047, 2.059, 10.219], [10.495, 1.789, 7.734], [9.468, 9.701, 8.253], [2.093, 6.323, 6.09], [4.251, 1.66, 5.961], [4.386, 9.46, 9.494], [4.393, 2.253, 10.449], [6.076, 7.989, 10.734], [6.706, 8.83, 6.42], [8.045, 3.649, 6.115], [3.549, 9.592, 10.876], [6.957, 4.474, 16.439], [3.29, 5.213, 6.078], [3.119, 4.416, 12.347], [1.406, 2.456, 10.156], [4.688, 6.683, 9.179], [7.129, 3.226, 15.356], [5.622, 4.085, 9.26], [4.796, 9.829, 12.084], [9.202, 7.038, 11.905], [1.117, 7.121, 7.129], [5.215, 0.613, 13.202], [1.428, 1.684, 5.534], [7.371, 4.934, 5.287], [9.78, 4.975, 8.381], [7.259, 2.35, 11.8], [6.162, 5.963, 5.776], [6.855, 2.518, 6.139], [9.676, 9.382, 6.682], [8.59, 4.231, 7.555], [10.389, 1.69, 6.103], [5.366, 8.159, 9.27], [3.717, 4.89, 7.608], [0.492, 8.458, 6.437], [5.813, 8.316, 12.292], [9.249, 5.316, 9.875], [5.677, 2.47, 9.48], [8.781, 8.588, 12.249], [3.541, 9.061, 23.741], [0.038, 9.512, 18.146], [8.908, 5.611, 18.047], [5.116, 4.884, 18.246], [1.792, 2.66, 23.311], [1.793, 7.909, 23.308], [3.917, 1.65, 15.658], [7.044, 6.62, 23.677], [3.789, 2.616, 19.549], [3.541, 5.245, 22.21], [5.292, 7.908, 23.309], [1.75, 0.184, 18.076], [6.704, 2.418, 18.921], [2.197, 1.038, 15.181], [3.674, 7.86, 19.275], [0.046, 10.496, 22.21], [7.051, 0.207, 20.117], [4.312, 6.018, 15.405], [0.04, 3.811, 23.734], [5.291, 9.376, 21.921], [1.962, 1.358, 19.645], [7.318, 4.27, 18.446], [5.254, 6.594, 19.534], [0.79, 10.409, 14.212], [8.579, 1.445, 19.639], [3.636, 8.575, 16.063], [0.043, 6.621, 23.677], [3.544, 1.371, 23.683], [1.793, 4.124, 21.919], [5.244, 1.055, 19.375], [3.394, 9.368, 17.796], [8.795, 9.379, 21.917], [1.794, 1.398, 21.729], [8.796, 6.65, 21.723], [8.792, 2.658, 23.304], [0.043, 9.063, 23.735], [0.039, 4.35, 18.164], [7.04, 3.809, 23.73], [5.289, 1.396, 21.723], [7.044, 1.369, 23.674], [8.947, 6.939, 19.636], [1.79, 6.91, 19.477], [5.292, 6.647, 21.725], [0.082, 8.109, 19.829], [5.291, 2.659, 23.304], [8.792, 4.128, 21.916], [8.798, 1.4, 21.721], [0.042, 5.244, 22.209], [1.795, 6.646, 21.725], [7.043, 10.493, 22.208], [0.02, 0.457, 19.996], [3.542, 3.812, 23.736], [3.515, 3.556, 16.771], [7.041, 5.245, 22.208], [3.542, 10.494, 22.214], [0.078, 5.539, 20.034], [9.037, 3.333, 19.206], [6.059, 7.252, 17.754], [3.458, 5.429, 20.056], [10.154, 2.906, 16.816], [1.795, 9.373, 21.917], [8.794, 7.911, 23.305], [3.52, 0.09, 20.088], [3.542, 6.62, 23.68], [0.043, 1.37, 23.68], [5.29, 4.126, 21.914], [1.469, 3.152, 18.978], [7.043, 9.061, 23.734], [7.593, 1.875, 16.1], [4.141, 0.954, 17.472], [7.044, 5.398, 20.056], [1.807, 5.442, 18.037], [9.717, 1.432, 14.462], [4.94, 4.724, 16.244], [6.928, 8.676, 18.325], [1.964, 6.442, 14.133], [1.592, 8.199, 17.874], [8.763, 8.364, 18.068], [5.451, 9.758, 18.369], [9.813, 2.999, 13.499], [3.21, 4.082, 18.606], [4.39, 3.225, 12.005], [7.008, 7.899, 19.959], [3.309, 7.734, 14.458], [10.395, 4.75, 12.304], [5.119, 0.225, 14.729], [10.418, 10.135, 16.112], [4.077, 1.781, 13.09], [4.778, 7.565, 13.22], [1.589, 4.962, 13.247], [5.495, 3.17, 15.038], [9.387, 1.375, 16.292], [8.957, 0.501, 17.955], [7.262, 8.583, 12.925], [0.874, 1.436, 12.642], [6.183, 3.559, 12.161]]}, "structure_after_r2SCAN": {"cell_angstrom": [10.5, 10.5, 29.0], "elements": "O O O O O O O O O Si O O Si Si O Si Si Si O O O O O O O Si O O O O O Si O O O O O O O O O O Si Si Si O Si O O O Si O O O Si Si O O Si Si Si O Si O Si Si O O Si O Si Si O Hf O O Hf Hf Hf O O Hf Hf O O O O Hf O O O O Hf Hf Hf Hf Hf O O O O Hf Hf O O O Hf O Hf O O O Hf Hf O O Hf O O Hf O Hf O O O Hf Hf O O O O O O Hf O O O O O O O O O O O Ti Ti O O O O Ti Ti Ti O Ti O O O O O Ti O Ti O O O O", "tags": "011011101101010001010010001001110010000111001101111111010001000001001111211122121221111211221111112221122222122211212222221212211111221222121111111111111111111111111111", "positions_angstrom": [[2.528, 2.356, 7.802], [2.861, 8.081, 10.965], [10.388, 0.512, 10.338], [9.384, 2.866, 5.529], [0.887, 3.579, 14.367], [8.869, 2.448, 12.001], [9.935, 9.204, 13.124], [5.701, 1.542, 8.187], [6.723, 0.952, 12.626], [1.664, 7.549, 9.995], [9.777, 0.232, 5.799], [1.102, 6.193, 10.672], [1.121, 2.605, 8.576], [1.16, 1.122, 11.102], [4.651, 5.591, 5.259], [5.046, 5.304, 8.413], [5.757, 1.38, 6.574], [9.788, 9.635, 9.82], [10.267, 6.33, 7.614], [8.302, 3.401, 14.346], [6.161, 8.542, 7.917], [0.676, 4.146, 8.419], [2.36, 8.895, 13.825], [8.3, 8.687, 6.247], [2.06, 7.514, 8.4], [2.782, 2.344, 6.183], [2.503, 0.185, 10.99], [6.246, 7.569, 5.474], [6.214, 5.723, 7.382], [8.565, 9.221, 10.78], [0.438, 8.554, 10.07], [10.089, 5.78, 11.201], [2.756, 3.814, 5.495], [6.211, 10.37, 6.1], [7.083, 2.06, 10.212], [10.495, 1.789, 7.734], [9.468, 9.701, 8.253], [2.093, 6.323, 6.09], [4.251, 1.66, 5.961], [4.415, 9.438, 9.527], [4.442, 2.217, 10.477], [6.122, 7.928, 10.721], [6.706, 8.83, 6.42], [8.045, 3.649, 6.115], [3.572, 9.534, 10.903], [7.015, 4.163, 16.52], [3.29, 5.213, 6.078], [3.12, 4.258, 12.427], [1.411, 2.413, 10.155], [4.682, 6.684, 9.17], [7.196, 2.945, 15.413], [5.622, 4.081, 9.258], [4.831, 9.703, 12.106], [9.241, 6.946, 11.913], [1.117, 7.121, 7.129], [5.296, 0.475, 13.208], [1.428, 1.684, 5.534], [7.371, 4.934, 5.287], [9.78, 4.975, 8.381], [7.301, 2.267, 11.805], [6.162, 5.963, 5.776], [6.855, 2.518, 6.139], [9.676, 9.382, 6.682], [8.59, 4.231, 7.555], [10.389, 1.69, 6.103], [5.388, 8.143, 9.274], [3.717, 4.89, 7.608], [0.492, 8.458, 6.437], [5.858, 8.199, 12.292], [9.27, 5.264, 9.89], [5.702, 2.468, 9.485], [8.819, 8.494, 12.239], [3.581, 8.573, 23.795], [0.084, 9.099, 18.158], [8.958, 5.176, 18.133], [5.156, 4.444, 18.329], [1.832, 2.172, 23.365], [1.832, 7.421, 23.362], [4.014, 1.333, 15.755], [7.084, 6.132, 23.731], [3.833, 2.151, 19.594], [3.581, 4.757, 22.264], [5.332, 7.42, 23.363], [1.799, -0.229, 18.117], [6.755, 1.965, 18.995], [2.283, 0.812, 15.21], [3.721, 7.402, 19.334], [0.086, 10.008, 22.264], [7.103, -0.26, 20.171], [4.364, 5.683, 15.432], [0.08, 3.323, 23.788], [5.331, 8.888, 21.975], [2.003, 0.918, 19.704], [7.374, 3.815, 18.51], [5.296, 6.134, 19.6], [0.87, 10.229, 14.224], [8.621, 0.982, 19.686], [3.707, 8.294, 16.089], [0.083, 6.133, 23.731], [3.583, 0.883, 23.737], [1.833, 3.637, 21.973], [5.303, 0.597, 19.432], [3.438, 8.954, 17.882], [8.834, 8.892, 21.971], [1.834, 0.91, 21.783], [8.835, 6.162, 21.777], [8.832, 2.17, 23.358], [0.083, 8.575, 23.789], [0.102, 3.924, 18.256], [7.079, 3.321, 23.784], [5.329, 0.908, 21.777], [7.083, 0.882, 23.728], [8.993, 6.505, 19.697], [1.84, 6.475, 19.536], [5.332, 6.16, 21.779], [0.127, 7.669, 19.862], [5.33, 2.171, 23.358], [8.831, 3.64, 21.97], [8.838, 0.912, 21.775], [0.082, 4.756, 22.263], [1.835, 6.159, 21.78], [7.082, 10.005, 22.262], [0.057, -0.013, 20.038], [3.582, 3.324, 23.79], [3.595, 3.187, 16.823], [7.081, 4.757, 22.263], [3.582, 10.006, 22.268], [0.124, 5.094, 20.103], [9.089, 2.874, 19.262], [6.079, 6.762, 17.782], [3.501, 4.966, 20.123], [10.26, 2.518, 16.87], [1.835, 8.885, 21.971], [8.833, 7.423, 23.359], [3.56, -0.373, 20.125], [3.582, 6.132, 23.735], [0.082, 0.882, 23.734], [5.33, 3.638, 21.968], [1.524, 2.725, 19.067], [7.083, 8.573, 23.788], [7.666, 1.604, 16.174], [4.219, 0.532, 17.527], [7.081, 4.922, 20.117], [1.861, 5.018, 18.104], [9.782, 1.204, 14.506], [4.998, 4.416, 16.309], [6.958, 8.19, 18.323], [1.999, 6.288, 14.188], [1.65, 7.782, 17.925], [8.81, 7.938, 18.108], [5.502, 9.294, 18.427], [9.876, 2.772, 13.531], [3.271, 3.642, 18.674], [4.433, 3.101, 12.074], [7.042, 7.438, 19.979], [3.372, 7.544, 14.454], [10.448, 4.651, 12.309], [5.234, 0.007, 14.713], [10.513, 9.829, 16.101], [4.141, 1.618, 13.1], [4.84, 7.397, 13.201], [1.596, 4.808, 13.312], [5.564, 2.879, 15.094], [9.45, 1.027, 16.333], [9.021, 0.094, 17.976], [7.306, 8.476, 12.931], [0.908, 1.36, 12.66], [6.226, 3.457, 12.222]]}, "run_times": ["melt and quench of 2 cells with the learned potential PET-MAD, 64 runs (168 atoms): 2,288 to 5,323 s each on 4 vCPUs (AMD EPYC, Intel Xeon).", "r²SCAN relaxation, 128 runs (168 atoms): 71 to 881 s each on 16 vCPUs (AMD EPYC, Intel Xeon).", "HSE06 single point, 4 runs (168 atoms): 429 to 846 s each on 16 vCPUs (AMD EPYC, Intel Xeon)."]}